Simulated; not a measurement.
{"formula": "ZrVRh6", "space_group": "P4/mmm", "property": "orbital make-up of the electronic states", "method": {"name": "r²SCAN, with Löwdin's projections of the states", "program": "our DFT code", "known_error": "In our tests on 61 crystals, our DFT code and VASP agreed within 0.05 eV on a centre and 1 point on a share nine times in ten, but another choice of orbitals often changes a share by 10 to 60% of itself, and typically moves a centre by 0.1 eV, or by 0.3 for an early metal's d and 0.7 for a metal's p."}, "notes": ["Our DFT code projects the states on free atoms' orbitals, made orthogonal by Löwdin's method, and our own script averages over energy, so counts and shares are approximate.", "A shell's centre is the mean energy of the middle 80% of its filled states, over all its element's atoms, and its marks are the means around their 10% and 90% points. Its count includes its share of the bonds, so a formally empty shell has one too.", "Energies are from the Fermi level, and states are counted down to −12 eV, or −17 for Zr 4d and V 3d. A shell may have gaps between its marks, so its centre is a mean and needn't be a level. Weight in a distant band can pull a mark far out, and the centre too.", "Densities of states are of both spins, and are converged to about 5%, except beside narrow peaks and in dips. Those at the Fermi level are averaged over about 0.1 eV, so beside a steep edge they take in its tail.", "The rest of the states lies in shells that aren't named, such as most elements' outer s, or in no orbital, as between the atoms. Most metals' empty p shells aren't projected on, so their neighbours' counts and shares take in part of that weight."], "structure": {"cell": {"a": 3.852, "c": 7.715}, "sites": [["Zr", "1a", 0, 0, 0], ["V", "1b", 0, 0, 0.5], ["Rh", "1c", 0.5, 0.5, 0], ["Rh", "1d", 0.5, 0.5, 0.5], ["Rh", "4i", 0, 0.5, 0.2651]], "relaxed_in": "r²SCAN", "starting_structure": "a calculated one from the Alexandria database"}, "values": {"filled_shells": {"Zr 4d": {"electrons_per_atom": 2.9, "centre_eV": -2.95, "lower_mark_eV": -5.1, "upper_mark_eV": -0.6}, "V 3d": {"electrons_per_atom": 3.7, "centre_eV": -2.31, "lower_mark_eV": -4.9, "upper_mark_eV": -0.4}, "Rh 4d": {"electrons_per_atom": 8.2, "centre_eV": -2.89, "lower_mark_eV": -5.0, "upper_mark_eV": -0.8}}, "states_at_the_fermi_level_per_eV_per_atom": 0.61, "mean_states_per_eV_per_atom_in_ranges_from_the_fermi_level": {"−1.5 to 0 eV": 1.18, "−0.3 to 0 eV": 0.81, "0 to 0.3 eV": 0.56, "0 to 1.5 eV": 0.95}, "shares_at_the_fermi_level_percent": {"Rh 4d": 69, "V 3d": 13, "Zr 4d": 5, "the rest": 13}, "states_at_the_fermi_level_per_eV_per_atom_of_its_element": {"Zr 4d": 0.23, "V 3d": 0.63, "Rh 4d": 0.56}}, "ground_state": {"method": "r²SCAN", "program": "our DFT code", "energy_above_hull_meV_per_atom": 3, "magnetic_order": "none"}, "notes_on_the_results": {"notes": ["Within 1.5 eV of the Fermi level the density of states, per eV and atom and averaged over about 0.1 eV, is highest (1.79) at +1.30 eV. Within 1.5 eV of the Fermi level it is lowest (0.54) at +0.25 eV."]}, "run_times": {"this_property": ["Our DFT code, r²SCAN single point with density of states (8 atoms, 405 k-points, 2,601-point k-mesh for the density of states): 15 s on 16 vCPUs (AMD EPYC)."]}}